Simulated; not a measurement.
{"formula": "Ba3Sr3As4P2", "space_group": "P-62m", "property": "Seebeck coefficient against doping and temperature", "of": {"carriers": "holes"}, "method": {"name": "Boltzmann equation at a constant relaxation time, on r²SCAN's bands with spin–orbit coupling and without rVV10", "program": "The DFT code and BoltzTraP2 26.3.1", "known_error": "In our tests on 18 doped crystals with gaps under 1 eV in r²SCAN, it missed 76 measured coefficients by 24 μV/K in the median, and nine in ten by under 100."}, "notes": ["BoltzTraP2 interpolated the bands from 127 k-points that symmetry leaves distinct, and misses further points near the edges by about 1 meV.", "The undoped values hang on the gap, and the coefficient above all on the assumption that electrons and holes have the same relaxation time. At 300 K they hold only for a perfect crystal, since a real one's defects can outnumber so few carriers. At 300 K the coefficient can be tens of μV/K off, since the sums count no state over 18 kT from the Fermi level.", "Each mass is that of one parabolic band with as many holes and the same conductivity or Seebeck coefficient. Those are of the holes alone, and count the undoped crystal's own among them.", "The values without an axis are for grains of all orientations side by side.", "While one sign of carrier conducts, the coefficient depends on how the relaxation time changes with energy, and not on its length. The second set of values has scattering in proportion to the density of states, which in doped crystals missed measurements by more, nearly always falling short, and sometimes had the wrong sign.", "Doping only moves the Fermi level in the static crystal's bands, which is crude at 10²¹ per cm³. Phonon drag and polarons are left out, and whether the crystal can be so doped or so heated isn't calculated."], "caution": "Some of these results are doubtful; see the notes after them.", "values": {"net_doping_per_cm3": [1e+18, 1e+19, 1e+20, 1e+21], "seebeck_coefficient_microvolt_per_K": {"300 K": [456, 264, 109, 39], "600 K": [426, 376, 199, 74], "900 K": [-223, 201, 262, 108]}, "seebeck_coefficient_with_scattering_by_density_of_states_microvolt_per_K": {"300 K": [393, 202, 47, -25], "600 K": [280, 290, 111, -16], "900 K": [-271, 43, 166, 14]}, "seebeck_coefficient_by_axis_microvolt_per_K": {"a": {"300 K": [455, 262, 108, 40], "600 K": [520, 377, 200, 76], "900 K": [109, 368, 264, 107]}, "c": {"300 K": [458, 265, 110, 39], "600 K": [354, 376, 199, 72], "900 K": [-318, 95, 259, 110]}}, "conductivity_over_relaxation_time_1e18_per_ohm_m_s": {"300 K": [0.037, 0.37, 3.2, 18], "600 K": [0.034, 0.29, 2.6, 14], "900 K": [0.26, 0.27, 1.8, 11]}, "conductivity_over_relaxation_time_by_axis_1e18_per_ohm_m_s": {"a": {"300 K": [0.026, 0.26, 2.3, 13], "600 K": [0.022, 0.2, 1.8, 10], "900 K": [0.086, 0.16, 1.2, 7.8]}, "c": {"300 K": [0.059, 0.58, 5.1, 29], "600 K": [0.057, 0.46, 4.1, 23], "900 K": [0.6, 0.49, 2.8, 17]}}, "undoped_seebeck_coefficient_microvolt_per_K": {"300 K": -433, "600 K": -290, "900 K": -271}, "undoped_seebeck_coefficient_with_scattering_by_density_of_states_microvolt_per_K": {"300 K": -605, "600 K": -370, "900 K": -293}, "undoped_seebeck_coefficient_by_axis_microvolt_per_K": {"a": {"300 K": 110, "600 K": 78, "900 K": 43}, "c": {"300 K": -627, "600 K": -404, "900 K": -351}}, "undoped_conductivity_over_relaxation_time_1e18_per_ohm_m_s": {"300 K": 3.8e-05, "600 K": 0.024, "900 K": 0.28}, "undoped_conductivity_over_relaxation_time_by_axis_1e18_per_ohm_m_s": {"a": {"300 K": 1.5e-05, "600 K": 0.0084, "900 K": 0.085}, "c": {"300 K": 8.5e-05, "600 K": 0.054, "900 K": 0.66}}, "undoped_carriers_of_each_sign_per_cm3": {"300 K": 300000000000000.0, "600 K": 2.2e+17, "900 K": 3.1e+18}, "fermi_level_below_the_valence_band_top_eV": {"300 K": [-0.07, -0.01, 0.09, 0.27], "600 K": [-0.21, -0.09, 0.04, 0.23], "900 K": [-0.3, -0.21, -0.03, 0.19]}, "conductivity_mass_in_electron_masses": {"300 K": [0.76, 0.77, 0.88, 1.5], "600 K": [0.98, 0.99, 1.1, 1.9], "900 K": [1.5, 1.5, 1.6, 2.6]}, "seebeck_mass_in_electron_masses": {"300 K": [0.75, 0.76, 0.86, 1.3], "600 K": [0.93, 0.94, 1.0, 1.3], "900 K": [1.1, 1.2, 1.2, 1.3]}, "highest_power_factor_over_relaxation_time_1e10_W_per_m_K2_s": {"300 K": 4.3, "600 K": 12, "900 K": 16}, "doping_at_that_power_factor_per_cm3": {"300 K": 3e+20, "600 K": 3e+20, "900 K": 4e+20}, "seebeck_coefficient_at_that_power_factor_microvolt_per_K": {"300 K": 72, "600 K": 137, "900 K": 168}, "with_a_coefficient_of_at_least_100_microvolt_per_K": {"highest_power_factor_over_relaxation_time_1e10_W_per_m_K2_s": {"300 K": 3.9}, "doping_at_that_power_factor_per_cm3": {"300 K": 1e+20}, "seebeck_coefficient_at_that_power_factor_microvolt_per_K": {"300 K": 101}}, "gap_of_these_bands_eV": 0.55}, "structure": {"cell": {"a": 8.37, "c": 6.387}, "sites": [["Ba", "3f", 0.3568, 0, 0], ["Sr", "3g", 0.6979, 0, 0.5], ["As", "4h", "1/3", "2/3", 0.3048], ["P", "2e", 0, 0, 0.1809]], "relaxed_in": "r²SCAN+rVV10", "starting_structure": "a calculated one from the Open Quantum Materials Database"}, "ground_state": {"method": "r²SCAN+rVV10", "program": "dft", "energy_above_hull_meV_per_atom": 19, "magnetic_order": "none"}, "notes_on_the_results": {"notes": ["The undoped crystal's own electrons and holes change the coefficient by 10 μV/K or more up to 10¹⁸ per cm³ at 600 K and up to 10¹⁹ at 900 K, and the second set's often at heavier doping and lower temperature too. Those values, of which some even have their sign reversed, hang on the gap, and on giving electrons and holes the same relaxation time. r²SCAN usually makes a gap too narrow. HSE06 gives these bands a gap of 0.87 eV.", "The bands have a gap of 0.55 eV, against a gap of 0.62 eV without spin–orbit coupling.", "Within 0.3 eV of their top, the valence bands have maxima at Γ (one valley) and at Γ (one valley, 0.14 eV lower).", "The highest power factor is sought among the dopings of 10¹⁷ to 10²¹ per cm³ that give the coefficient the carriers' own sign, and leave the Fermi level within 0.5 eV of the gap. At 300 K its coefficient is under 100 μV/K in size, so the carriers' own conduction of heat would leave a poor thermoelectric.", "The remaining notes are on the crystal's structure and ground state.", "At its size, the gap in r²SCAN+rVV10 is typically 20 to 40% too narrow, by our tests, and can be under half the real one."]}, "run_times": {"this_property": ["r²SCAN single point, 2 runs (12 atoms): 19 s (36 k-points) and 24 s (150 k-points) on 4 vCPUs (AMD EPYC).", "r²SCAN single point with band energies (12 atoms, 80 k-points, bands at 64 k-points): 19 s on 16 vCPUs (AMD EPYC).", "r²SCAN single point with band energies, 2 runs (12 atoms, 80 k-points): 19 s (bands at 6 k-points) and 22 s (bands at 13 k-points) on 4 vCPUs (AMD EPYC).", "r²SCAN+SOC single point with band energies, 4 runs (12 atoms, 80 k-points): from 31 s (bands at 73 k-points) to 90 s (bands at 59 k-points) on 16 vCPUs, summing to 3.5 min.", "BoltzTraP2, band interpolation and Boltzmann transport (12 atoms, 18 bands, 127 irreducible k-points): 9 s on 4 vCPUs (Intel Xeon).", "BoltzTraP2, band interpolation and search for valleys (12 atoms, 18 bands, 127 irreducible k-points): 6 s on 4 vCPUs (Intel Xeon).", "Together these used 67 vCPU-minutes."]}}